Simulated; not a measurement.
{"film": "amorphous In–Zn oxide (In:Zn = 5:1)", "defect": "one added H", "method": "Plane-wave PAW DFT in VASP 6.6.1, with the potentials In_d, Ga_d_GW, Zn, O and H, at 450 eV, in a periodic amorphous cell of about 72 metal atoms, made self-consistent at the one k-point (¼, ¼, ¼). Each run begins with a rough one in PBEsol, which in a charged cell gives a BRMIX warning, as it starts from neutral atoms. Every run is a single point at a structure that r²SCAN relaxed in our DFT code, in a cell that a learned potential had quenched. A defect's structure is a minimum from a search about one site. It needn't be the lowest there, nor its charge the stable one. The cell has one defect for about 100 O, and a uniform background cancels any charge. Its O are matched to the perfect film's by the least movement, which also names any vacant site, and a distance from the defect is from the nearest of that site and its H. r²SCAN and LAK are meta-GGAs, and HSE06 is a screened hybrid. A quadrupole coupling, as NMR sees it, is C_Q = eQV_zz/h, where V_zz is the largest principal value in size of the electric field gradient at the nucleus, with the atoms at rest and no spin. η is that tensor's asymmetry, from 0 to 1, and near 1 the sign of C_Q means little. Q is 2.85783 for ²H, −25.58 for ¹⁷O, 772 for ¹¹⁵In, 107 for ⁷¹Ga and 122 for ⁶⁷Zn, in mb (Pyykkö, Mol. Phys. 116, 1328, 2018), the last good to 8%. The cores are frozen, so their polarisation is left out. The atoms described are any H, any hydroxyl's O, the nearest metal to any H on metal and, where electrons are trapped, the nearby metal or pair of metals whose spheres gain most s electrons in r²SCAN. Beside an H, those must also match the metals that hold the electrons in our DFT code. If that leaves no O or no metal, the most changed one is added, which is that within 4 Å whose 1s level the defect moves most, up or down. In, Ga and Zn count as bonded to O within 2.65, 2.35 and 2.5 Å, and to H within 2.45, 2.2 and 2.25, and H to O within 1.3.", "film's_making": "The film is modelled by 7 cubic, periodic and stoichiometric cells of 174 atoms, with no surface and no hydrogen of their own. A learned potential cooled each from a melt, at 30 K/ps from 1,900 to 700 K, at no pressure. Most compositions were cooled more slowly, but those like this one then tend to crystallise. 1 more of this film's cells was dropped for beginning to crystallise. r²SCAN relaxed the cells to zero pressure, though a cube keeps a shear stress of about 1 GPa, and aged them: it put a vacancy (neutral, and +2) or a proton at each O, or a hydride beside each metal atom, relaxed, undid that and relaxed again, and kept any form that was over 0.04 eV lower with no O–O or metal–metal bond. A wider search can still find lower ones. A sputtered or ALD film isn't made so, and its structure may differ.", "known_errors": "Against PySCF's r²SCAN with all electrons in 11 small molecules, the gradients at In, Ga and Zn were on average 10 to 12% too small with the usual potentials, and 2 to 4% with semicore ones, which free the next s and p shells. With either they were about 4% too small at O, and 3% too large at H. In four cells of amorphous InGaZnO₄, semicore potentials raised In's by 10%, Ga's by 9% and Zn's by 4%. No value here is corrected for that. In five defects' cells with the usual potentials, a cutoff of 600 eV or four k-points moved an element's in r²SCAN by under 1% on average. No larger cell was tried, and no second code has repeated a film.", "lab_check": "Against seven measured couplings of Zn, Ga and O in crystalline oxides and hydroxides, r²SCAN's median miss was 20%, which misses our bar of 15%, LAK's 20% and HSE06's 18%. r²SCAN's were 20 to 26% too small at three Ga, 43% at the one Zn, and up to 17% too large at three O. With semicore potentials, which we tried afterwards, its median miss was 18%. We found none at In or H, or in a film.", "series": "Quadrupole couplings: added H atoms in amorphous In–Zn oxide (In:Zn = 5:1)", "cell": {"name": "cell 1, site 137", "atoms_with_no_defect": "In60 Zn12 O102", "side_Å": 13.3, "film's_density_g/cm³": 6.63}, "charge": "+1", "hydrogen_is": "a hydroxyl", "atoms_within_4_Å_of_the_defect_or_described_below,_by_their_numbers_in_this_cell,_xyz_in_Å": "H 174: 0.00 0.00 0.00; O 166: -0.13 0.93 -0.34; O 137: 0.24 -1.68 0.27; In 31: -1.37 0.58 -2.01; O 113: 0.54 0.57 2.52; In 15: -0.42 -1.40 2.22; O 78: -2.42 -0.80 1.09; In 26: 1.97 1.52 -1.28; In 19: -0.25 2.52 1.31; In 39: 2.05 -1.74 -0.94; O 154: 1.70 -0.30 -2.43; O 139: 2.99 0.05 -0.07; O 85: -1.75 -1.48 -2.04; In 50: -1.85 -2.47 -0.16; O 92: 1.80 2.57 0.62; In 27: 2.59 0.75 1.81; O 95: -3.04 1.32 -1.09; In 56: -3.51 0.96 0.83; O 102: -2.31 2.48 1.71; O 110: 0.80 3.03 -2.25", "nuclei": [{"nucleus": "²H of atom 174", "is": "a hydroxyl's H", "neighbours_(and_how_many_O_each_metal_has)": "nearest O at 1.002 and 1.72 Å; its O has In at 2.10 Å (4 O), In at 2.29 Å (6 O), In at 2.38 Å (6 O)", "C_Q_MHz": {"r²SCAN": 0.191, "LAK": 0.189, "HSE06": 0.191}, "η": {"r²SCAN": 0.04, "LAK": 0.04, "HSE06": 0.04}}, {"nucleus": "¹⁷O of atom 166", "is": "a hydroxyl's O", "neighbours_(and_how_many_O_each_metal_has)": "In at 2.10 Å (4 O), In at 2.29 Å (6 O), In at 2.38 Å (6 O); H at 1.002 Å", "from_the_defect_Å": 1.0, "in_the_perfect_film": "In at 2.02 Å (4 O), In at 2.12 Å (6 O), In at 2.18 Å (6 O)", "moved_from_there_Å": 0.2, "in_the_perfect_film_in_r²SCAN": {"C_Q_MHz": 4.68, "η": 0.73}, "C_Q_MHz": {"r²SCAN": 4.26, "LAK": -4.59, "HSE06": 4.35}, "η": {"r²SCAN": 0.97, "LAK": 0.88, "HSE06": 0.92}}, {"nucleus": "¹¹⁵In of atom 31", "is": "the most changed metal within 4 Å", "neighbours": "O at 2.01, 2.04, 2.09 and 2.10 Å; nearest metal In at 3.16 Å", "from_the_defect_Å": 2.5, "in_the_perfect_film": "O at 2.02, 2.05, 2.06 and 2.11 Å; nearest metal In at 3.20 Å", "moved_from_there_Å": 0.18, "in_the_perfect_film_in_r²SCAN": {"C_Q_MHz": -155, "η": 0.95}, "C_Q_MHz": {"r²SCAN": -213, "LAK": -211, "HSE06": -226}, "η": {"r²SCAN": 0.33, "LAK": 0.35, "HSE06": 0.33}}], "other_atoms_within_4_Å": {"columns": "the atom (and its neighbours), its distance from the defect in Å, C_Q in MHz in the perfect film in r²SCAN, the same here in r²SCAN, LAK and HSE06, and η here in r²SCAN", "rows": ["O 137 (In3) 1.72 5.37 3.64 -3.38 -3.94 1.00", "O 113 (In4) 2.65 -1.95 -1.82 -1.66 -2.01 0.39", "In 15 (6 O, was 5 O) 2.65 -279 -294 -293 -311 0.44", "O 78 (In4) 2.77 -2.01 -2.03 -1.88 -2.20 0.59", "In 26 (6 O) 2.80 89 197 196 209 0.64", "In 19 (6 O) 2.85 225 -219 -218 -231 0.72", "In 39 (5 O) 2.85 -231 256 251 270 0.56", "O 154 (In3) 2.98 3.61 3.36 3.20 3.52 0.66", "O 139 (In3, was In4) 2.99 2.10 2.26 2.03 2.42 0.96", "O 85 (In4) 3.07 -2.26 -2.25 -2.15 -2.34 0.56", "In 50 (6 O) 3.09 -163 -178 -176 -188 0.69", "O 92 (In4) 3.20 -1.36 -1.32 -1.24 -1.39 0.61", "In 27 (5 O) 3.25 134 -184 -182 -195 0.45", "O 95 (In3) 3.49 5.14 4.78 4.40 5.03 0.76", "In 56 (5 O) 3.73 290 297 293 314 0.63", "O 102 (In3Zn) 3.80 -2.57 -3.02 -2.84 -3.20 0.44", "O 110 (In3) 3.85 5.38 5.12 4.71 5.41 0.21"]}, "run_times": ["r²SCAN ground state, with core levels and field gradients, in VASP, 2 runs (174 to 175 atoms): 580 to 740 s each on 16 vCPUs (AMD EPYC, Intel Xeon).", "LAK ground state, with core levels and field gradients, in VASP (175 atoms): 839 s on 16 vCPUs (AMD EPYC).", "HSE06 ground state, with core levels and field gradients, in VASP (175 atoms): 2,017 s on 16 vCPUs (AMD EPYC)."]}